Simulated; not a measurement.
{"formula": "ScHfCo2", "space_group": "Fm-3m", "property": "orbital make-up of the electronic states", "method": {"name": "r²SCAN, with Löwdin's projections of the states", "program": "our DFT code", "known_error": "In our tests on 61 crystals, our DFT code and VASP agreed within 0.05 eV on a centre and 1 point on a share nine times in ten, but another choice of orbitals often changes a share by 10 to 60% of itself, and typically moves a centre by 0.1 eV, or by 0.3 for an early metal's d and 0.7 for a metal's p."}, "notes": ["Our DFT code projects the states on free atoms' orbitals, made orthogonal by Löwdin's method, and our own script averages over energy, so counts and shares are approximate.", "A shell's centre is the mean energy of the middle 80% of its filled states, over all its element's atoms, and its marks are the means around their 10% and 90% points. Its count includes its share of the bonds, so a formally empty shell has one too.", "Energies are from the Fermi level, and states are counted down to −12 eV, or −17 for Sc 3d and Hf 5d. A shell may have gaps between its marks, so its centre is a mean and needn't be a level. Weight in a distant band can pull a mark far out, and the centre too.", "Densities of states are of both spins, and are converged to about 5%, except beside narrow peaks and in dips. Those at the Fermi level are averaged over about 0.1 eV, so beside a steep edge they take in its tail.", "The rest of the states lies in shells that aren't named, such as most elements' outer s, or in no orbital, as between the atoms. Most metals' empty p shells aren't projected on, so their neighbours' counts and shares take in part of that weight.", "The d shell of Sc is wide enough to take in part of the neighbours' states, so its weight in the filled states and at the Fermi level can be too high.", "These states are calculated without spin–orbit coupling, which would split Hf 5d.", "The remaining notes are on the crystal's structure and ground state.", "r²SCAN puts the magnetic metals Cr, Fe and Co too low in energy beside many of their compounds, so one that has been made can seem unstable, most of all where that element is among its competing phases.", "r²SCAN can give a metal moments that are too large, or that the real one lacks, and can choose the wrong order."], "structure": {"cell": {"a": 6.296}, "sites": [["Sc", "4a", 0, 0, 0], ["Hf", "4b", 0.5, 0.5, 0.5], ["Co", "8c", 0.25, 0.25, 0.25]], "relaxed_in": "r²SCAN", "starting_structure": "a calculated one from the Materials Project"}, "values": {"filled_shells": {"Sc 3d": {"electrons_per_atom": 2.0, "centre_eV": -2.07, "lower_mark_eV": -3.9, "upper_mark_eV": -0.7}, "Hf 5d": {"electrons_per_atom": 3.2, "centre_eV": -2.3, "lower_mark_eV": -3.9, "upper_mark_eV": -0.7}, "Co 3d": {"electrons_per_atom": 7.8, "centre_eV": -2.06, "lower_mark_eV": -3.3, "upper_mark_eV": -1.0}}, "states_at_the_fermi_level_per_eV_per_atom": 0.36, "mean_states_per_eV_per_atom_in_ranges_from_the_fermi_level": {"−1.5 to 0 eV": 1.07, "−0.3 to 0 eV": 0.38, "0 to 0.3 eV": 0.36, "0 to 1.5 eV": 0.67}, "shares_at_the_fermi_level_percent": {"Hf 5d": 31, "Co 3d": 22, "Sc 3d": 16, "the rest": 31}, "states_at_the_fermi_level_per_eV_per_atom_of_its_element": {"Sc 3d": 0.24, "Hf 5d": 0.45, "Co 3d": 0.16}}, "ground_state": {"method": "r²SCAN", "program": "our DFT code", "energy_above_hull_meV_per_atom": 7, "magnetic_order": "ferromagnetic"}, "notes_on_the_results": {"notes": ["Within 1.5 eV of the Fermi level the density of states, per eV and atom and averaged over about 0.1 eV, is highest (2.25) at −1.15 eV. It stays above half of that from −2.63 to −0.83 eV, which reaches beyond those 1.5 eV. Within 1.5 eV of the Fermi level it is lowest (0.34) at +0.60 eV.", "The remaining notes are on the crystal's structure and ground state.", "The crystal lies 7 meV per atom above another structure of this formula, one from Alexandria in space group P4/mmm."]}, "run_times": {"this_property": ["Our DFT code, r²SCAN single point with density of states (4 atoms, 10×10×10 k-mesh, 18×18×18 k-mesh for the density of states, spin-polarised): 35 s on 4 vCPUs (AMD EPYC)."]}}